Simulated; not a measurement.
{"formula": "BaZnSi", "space_group": "P6_3/mmc", "property": "optical response and colour of a metal", "method": {"name": "r²SCAN", "program": "dft", "known_error": "In our tests on 21 metals, its reflectance near 633 nm missed the measured one by 4 percentage points in the median, but by 19 to 28 in copper, TiN and AuAl₂, and in an earlier test by 38 in VN."}, "notes": ["The spectrum is that of independent particles, without local fields or spin–orbit coupling. The free electrons' damping isn't calculated, but taken as 0.1 eV. The transitions between bands are smeared by 0.1 eV, and their lifetimes, which would smooth peaks and dips, are left out.", "A reflectance is a flat surface's at normal incidence, and the colour is that of its mirror reflection in daylight. They and ε are means over polarisations. The film is free-standing and has that mean ε, and the sunlight is AM1.5G. The sphere is far smaller than the wavelength, and a value for a range is a mean over photon energy. The dip is the lowest clear local minimum from 390 to 750 nm, and its place is only rough.", "The lowest plasmon is taken as the first energy at which ε₁ rises through zero with an ε₂ under 2, or under 5 if that zero is sharp. The strongest peak of energy loss can lie far higher. Over 8 eV ε₁ often grazes zero, so the plasmon can be many eV wide, and another zero could have counted. Its energy hasn't been tested against measurement.", "The remaining notes are on the crystal's structure and ground state.", "A crystal with this formula and space group has been made, but this one began from another, predicted structure, and needn't have the same arrangement of atoms."], "values": {"unscreened_plasma_energy_of_free_electrons_eV": 1.72, "least_unscreened_plasma_energy_over_polarisations_eV": 0.94, "polarisation_of_plasmon_and_onset": "across c", "lowest_plasmon_eV": 10.51, "interband_onset_eV": null, "reflectance_percent": {"450 nm": 36, "550 nm": 31, "633 nm": 42, "650 nm": 44}, "permittivity_at_633_nm": {"ε1": 1.6, "ε2": 12}, "dip_in_reflectance": {"wavelength_nm": 540, "reflectance_percent": 31}, "interband_ε2": {"0.5 eV": 8.2, "0.75 eV": 9.7, "1 eV": 10, "1.25 eV": 21, "1.5 eV": 19, "2 eV": 11, "3 eV": 14, "5 eV": 7.5}, "colour_CIELAB": {"L*": 65, "a*": 10, "b*": -3, "C*": 10}, "sunlight_absorbed_by_an_opaque_piece_percent": 58, "daylight_through_a_10_nm_film_percent": 45, "width_of_hyperbolic_range_eV": 0.0, "absorption_of_a_small_sphere_in_water_um2_per_um3": {"400 to 700 nm": 13, "700 to 1350 nm": 4.8}, "mean_interband_ε2_from_800_to_2500_nm": 14}, "structure": {"cell": {"a": 4.344, "c": 19.691}, "sites": [["Ba", "2a", 0, 0, 0], ["Ba", "2b", 0, 0, 0.25], ["Zn", "4f", "1/3", "2/3", 0.1247], ["Si", "4f", "1/3", "2/3", 0.6249]], "relaxed_in": "r²SCAN", "starting_structure": "a calculated one from the Alexandria database"}, "ground_state": {"method": "r²SCAN", "program": "dft", "energy_above_hull_meV_per_atom": 0, "magnetic_order": "none"}, "notes_on_the_results": {"notes": ["The free electrons' plasma energy is 1.72 eV (2.0 across c and 0.9 along c). The plasmon is given for light polarised across c, where the crystal conducts best. That polarisation's ε₁ first rises through zero at 0.43 eV, but with an ε₂ of 19 that is too damped to count as a plasmon. The lowest zero that is sharp, or has little loss, is the plasmon at 10.51 eV.", "Up to 8 eV, the mean ε₂ of the transitions between bands has local peaks of 22 at 1.4 eV and 14 at 3.1 eV. For light polarised across c, the ε₂ of the transitions between bands is already over 1 at 0.3 eV, the lowest energy that is looked at, so no onset is given. A clear window, in which it stays under 1 just above the plasmon, is looked for only where the plasmon lies under 5 eV.", "At 633 nm, by axis, ε is 0.00 + 13i across c and 4.9 + 8.5i along c. Depending on the polarisation, it reflects 47% across c and 33% along c, a contrast of 14 points.", "Between 0.5 and 5 eV, a small sphere of it in water absorbs with its most prominent peak at 2.12 eV, where its cross-section for each volume is 17 μm² per μm³ and ε is 1.8 + 9.5i for the polarisation that absorbs most. By 5 eV that cross-section has risen further, to 72. The sphere's plasmon needs ε₁ near −3.5 and a small ε₂.", "From 3.21 eV to 4.81 eV, ε₁ is negative for one polarisation and positive for another, and that is the widest of several such stretches. But to count as hyperbolic it has to be larger in size than ε₂ in both, and no such range is 0.05 eV wide. Within that stretch it comes nearest at 4.24 eV, where ε is −3.8 + 8.0i across c and 7.3 + 10i along c."]}, "run_times": {"this_property": ["r²SCAN single point with independent-particle optics (12 atoms, 300 k-points, 162 bands, k·p interpolation between the k-points): 3.1 min on 4 vCPUs (Intel Xeon)."]}}